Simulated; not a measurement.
{"formula": "YFe6Si6", "space_group": "P6/mmm", "property": "electric field gradients and quadrupole couplings", "method": {"name": "r²SCAN", "program": "dft", "known_error": "In our tests on 74 crystals, none a known magnet or with a U, 83 quadrupole couplings lay typically 10% from the measured ones, but small ones can be far off, and in four salts with nearly degenerate d orbitals Fe's Mössbauer splittings were mostly 1.6 to 3 times too large."}, "notes": ["The gradients are for atoms at rest. Vzz is the tensor's principal value of largest size. A site's number counts its element's sites in the structure's order.", "The gradients are those of the magnetic state, whose order, uneven filling of the orbitals or slight distortion can give a site a gradient or an asymmetry that the structure's symmetry forbids. Where it makes a site's atoms differ, the largest is given.", "The remaining notes are on the crystal's structure and ground state.", "r²SCAN puts the magnetic metals Cr, Fe and Co too low in energy beside many of their compounds, so one that has been made can seem unstable, most of all where that element is among its competing phases.", "r²SCAN can give a metal moments that are too large, or that the real one lacks, and can choose the wrong order."], "caution": "Some of these results are doubtful; see the notes after them.", "values": {"sites": {"Y": {"Vzz_1e21_V_per_m2": -0.27, "asymmetry": 0.0}, "Fe": {"Vzz_1e21_V_per_m2": -3.72, "asymmetry": 0.65, "Vzz_axis": "at right angles to c"}, "Si1": {"Vzz_1e21_V_per_m2": -3.84, "asymmetry": 0.0}, "Si2": {"Vzz_1e21_V_per_m2": -6.21, "asymmetry": 0.0}, "Si3": {"Vzz_1e21_V_per_m2": -3.95, "asymmetry": 0.0}}}, "structure": {"cell": {"a": 4.964, "c": 7.907}, "sites": [["Y", "1a", 0, 0, 0], ["Fe", "6i", 0.5, 0, 0.2517], ["Si", "2c", "1/3", "2/3", 0], ["Si", "2d", "1/3", "2/3", 0.5], ["Si", "2e", 0, 0, 0.3516]], "relaxed_in": "r²SCAN", "starting_structure": "a guess, made by putting other elements into a known structure and scaling its cell"}, "ground_state": {"method": "r²SCAN", "program": "dft", "energy_above_hull_meV_per_atom": 41, "magnetic_order": "antiferromagnetic"}, "notes_on_the_results": {"notes": ["By Löwdin's projections, Fe's d orbitals hold 6.86 electrons, and dxy + dx²−y² − (dxz + dyz)/2 − dz² is +0.01, with z along the axis of Vzz. These counts move charge from anions to cations, so they compare only between sites with like neighbours, and to about 0.03 electron. A positive imbalance makes Vzz more positive, but uneven p orbitals, which aren't counted, often outweigh it.", "At Y, Si1, Si2 and Si3, a coarser mesh of k-points may change the gradient by up to a quarter, or by 0.04 × 10²¹ V/m² where it is small.", "The remaining notes are on the crystal's structure and ground state.", "Another structure of this formula, one built by analogy with a form of YFe₆Ge₆, in space group Cmcm, lies 8 meV per atom below the crystal."]}, "run_times": {"this_property": ["r²SCAN single point with electric field gradients, 2 runs (13 atoms, spin-polarised): 27 s (700 k-points) and 51 s (1,352 k-points) on 16 vCPUs (AMD EPYC).", "r²SCAN single point (13 atoms, 700 k-points, spin-polarised): 40 s on 16 vCPUs (AMD EPYC).", "Together these used 31 vCPU-minutes."]}}